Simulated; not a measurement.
{"formula": "NbFePd6", "space_group": "P4/mmm", "property": "orbital make-up of the electronic states", "method": {"name": "r²SCAN, with Löwdin's projections of the states", "program": "our DFT code", "known_error": "In our tests on 61 crystals, our DFT code and VASP agreed within 0.05 eV on a centre and 1 point on a share nine times in ten, but another choice of orbitals often changes a share by 10 to 60% of itself, and typically moves a centre by 0.1 eV, or by 0.3 for an early metal's d and 0.7 for a metal's p."}, "notes": ["Our DFT code projects the states on free atoms' orbitals, made orthogonal by Löwdin's method, and our own script averages over energy, so counts and shares are approximate.", "A shell's centre is the mean energy of the middle 80% of its filled states, over all its element's atoms, and its marks are the means around their 10% and 90% points. Its count includes its share of the bonds, so a formally empty shell has one too.", "Energies are from the Fermi level, and states are counted down to −12 eV, or −17 for Nb 4d. A shell may have gaps between its marks, so its centre is a mean and needn't be a level. Weight in a distant band can pull a mark far out, and the centre too.", "Densities of states are of both spins, and are converged to about 5%, except beside narrow peaks and in dips. Those at the Fermi level are averaged over about 0.1 eV, so beside a steep edge they take in its tail.", "The rest of the states lies in shells that aren't named, such as most elements' outer s, or in no orbital, as between the atoms. Most metals' empty p shells aren't projected on, so their neighbours' counts and shares take in part of that weight.", "The remaining notes are on the crystal's structure and ground state.", "r²SCAN can give a metal moments that are too large, or that the real one lacks, and can choose the wrong order."], "caution": "The crystal's structure or ground state is in some doubt; see the notes after the results.", "structure": {"cell": {"a": 3.912, "c": 7.767}, "sites": [["Nb", "1a", 0, 0, 0], ["Fe", "1b", 0, 0, 0.5], ["Pd", "1c", 0.5, 0.5, 0], ["Pd", "1d", 0.5, 0.5, 0.5], ["Pd", "4i", 0, 0.5, 0.249]], "relaxed_in": "r²SCAN", "starting_structure": "a calculated one from the Alexandria database"}, "values": {"filled_shells": {"Nb 4d": {"electrons_per_atom": 4.0, "centre_eV": -3.47, "lower_mark_eV": -5.7, "upper_mark_eV": -0.9}, "Fe 3d": {"electrons_per_atom": 6.3, "centre_eV": -4.03, "lower_mark_eV": -5.6, "upper_mark_eV": -1.1}, "Pd 4d": {"electrons_per_atom": 9.3, "centre_eV": -3.35, "lower_mark_eV": -5.4, "upper_mark_eV": -1.3}}, "states_at_the_fermi_level_per_eV_per_atom": 0.32, "mean_states_per_eV_per_atom_in_ranges_from_the_fermi_level": {"−1.5 to 0 eV": 0.79, "−0.3 to 0 eV": 0.25, "0 to 0.3 eV": 0.4, "0 to 1.5 eV": 0.96}, "shares_at_the_fermi_level_percent": {"Fe 3d": 52, "Pd 4d": 21, "Nb 4d": 14, "the rest": 12}, "states_at_the_fermi_level_per_eV_per_atom_of_its_element": {"Nb 4d": 0.37, "Fe 3d": 1.35, "Pd 4d": 0.091}}, "ground_state": {"method": "r²SCAN", "program": "our DFT code", "energy_above_hull_meV_per_atom": 0, "magnetic_order": "antiferromagnetic"}, "notes_on_the_results": {"notes": ["Within 1.5 eV of the Fermi level the density of states, per eV and atom and averaged over about 0.1 eV, is highest (1.39) at +0.65 eV. Within 1.5 eV of the Fermi level it is lowest (0.21) at −0.20 eV.", "The remaining notes are on the crystal's structure and ground state.", "In its magnetic order, a distortion strains the crystal by up to 0.3%, which is averaged out in the structure that is given."]}, "run_times": {"this_property": ["Our DFT code, r²SCAN single point with density of states (16 atoms, 225 k-points, 1,377-point k-mesh for the density of states, spin-polarised): 72 s on 16 vCPUs (AMD EPYC)."]}}